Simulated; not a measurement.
{"formula": "TiPd3Al2", "space_group": "P4/mmm", "property": "altermagnetism and spin splitting", "method": {"name": "r²SCAN", "program": "dft", "known_error": "Its classing of a given order agreed with a second analysis for all 137 antiferromagnets in our tests, so it is as sure as the calculated order and structure."}, "notes": ["The remaining notes are on the crystal's structure and ground state.", "r²SCAN can give a metal moments that are too large, or that the real one lacks, and can choose the wrong order."], "caution": "The crystal's structure or ground state is in some doubt; see the notes after the results.", "structure": {"cell": {"a": 2.978, "c": 9.934}, "sites": [["Ti", "1a", 0, 0, 0], ["Pd", "1d", 0.5, 0.5, 0.5], ["Pd", "2h", 0.5, 0.5, 0.1886], ["Al", "2g", 0, 0, 0.3399]], "relaxed_in": "r²SCAN", "starting_structure": "a calculated one from the Alexandria database"}, "values": {"is_altermagnet": false, "largest_spin_moment_within_a_sphere_μB": 0.76}, "ground_state": {"method": "r²SCAN", "program": "dft", "energy_above_hull_meV_per_atom": 31, "magnetic_order": "antiferromagnetic", "kind_of_order_is_decided_in_this_method": false}, "notes_on_the_results": {"notes": ["In the calculated order, spins are parallel out to 9.42 Å, and opposed in half of the Ti–Ti pairs at 9.93 Å and in half at 10.37 Å. The real crystal's pattern can be another.", "It isn't an altermagnet, since a translation takes one spin's atoms to the other's, which makes the two spins' bands the same at every k-point. None of the orders that were searched is one.", "The remaining notes are on the crystal's structure and ground state.", "The magnetic order is undecided, since the lowest states are too close to rank with confidence."]}}